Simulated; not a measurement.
{"formula": "In2AlF5", "space_group": "C2/c", "property": "Bader charges", "method": {"name": "r²SCAN+rVV10, with Bader's analysis of the density", "program": "our DFT code", "known_error": "In our tests on over 100 crystals, our DFT code's and VASP's mean charges of an element differed by 0.01 e in the median, and by about 0.3 e at most, in perchlorates, where our DFT code's match a calculation with all the electrons."}, "notes": ["A Bader charge is not an oxidation state: in a salt it's usually smaller, and in an alloy it also counts how the atoms share the space.", "Our own script averages the atoms' charges, and gives any maximum of the density on a bond between two like atoms of a non-metal or metalloid to those atoms.", "The remaining notes are on the crystal's structure and ground state.", "The gap of a halide in r²SCAN+rVV10 is typically 25 to 35% too narrow, by our tests."], "structure": {"cell": {"a": 13.664, "b": 4.985, "c": 7.039, "beta": 94.39}, "sites": [["In", "8f", 0.1706, 0.4692, 0.3216], ["Al", "4a", 0, 0, 0], ["F", "4e", 0, 0.1287, 0.25], ["F", "8f", 0.0632, 0.2993, 0.5812], ["F", "8f", 0.1155, 0.1574, 0.9757]], "relaxed_in": "r²SCAN+rVV10", "starting_structure": "a calculated one from the Alexandria database"}, "values": {"mean_charges_e": {"In": 0.88, "Al": 2.64, "F": -0.88}, "mean_basin_volumes_Å3": {"In": 25.2, "Al": 3.0, "F": 13.2}}, "ground_state": {"method": "r²SCAN+rVV10", "program": "our DFT code", "energy_above_hull_meV_per_atom": 42, "magnetic_order": "none"}, "run_times": {"this_property": ["Our DFT code, r²SCAN+rVV10 single point with Bader charges (16 atoms, 162 k-points): 10 s on 16 vCPUs (AMD EPYC)."]}}